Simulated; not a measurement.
{"formula": "CaSc2O4", "space_group": "Cmcm", "property": "electric field gradients and quadrupole couplings", "method": {"name": "r²SCAN", "program": "dft", "known_error": "In our tests on 74 crystals, 83 quadrupole couplings of various elements lay typically 10% from the measured ones, and within 25% four times in five, though small ones can be far off."}, "notes": ["The gradients are for atoms at rest. Vzz is the tensor's principal value of largest size. A coupling is the size of eQVzz/h, for the isotope's tabulated quadrupole moment Q (Stone, IAEA, INDC(NDS)-0833, 2021). A site's number counts its element's sites in the structure's order.", "The remaining notes are on the crystal's structure and ground state.", "The gap in r²SCAN is typically 20 to 30% too narrow, by our tests."], "caution": "Some of these results are doubtful; see the notes after them.", "values": {"sites": {"Ca": {"Vzz_1e21_V_per_m2": 3.24, "asymmetry": 0.13, "isotope": "43Ca", "quadrupole_coupling_size_MHz": 3.2, "highest_NQR_line_MHz": 0.684}, "Sc": {"Vzz_1e21_V_per_m2": -3.06, "asymmetry": 0.65, "Vzz_axis": "towards a neighbouring O", "isotope": "45Sc", "quadrupole_coupling_size_MHz": 16.3, "highest_NQR_line_MHz": 3.33}, "O1": {"Vzz_1e21_V_per_m2": 1.41, "asymmetry": 0.56, "isotope": "17O", "quadrupole_coupling_size_MHz": 0.873, "highest_NQR_line_MHz": 0.249}, "O2": {"Vzz_1e21_V_per_m2": -1.07, "asymmetry": 0.84, "isotope": "17O", "quadrupole_coupling_size_MHz": 0.662, "highest_NQR_line_MHz": 0.18}, "O3": {"Vzz_1e21_V_per_m2": -1.84, "asymmetry": 0.16, "isotope": "17O", "quadrupole_coupling_size_MHz": 1.14, "highest_NQR_line_MHz": 0.34}}}, "structure": {"cell": {"a": 3.111, "b": 10.277, "c": 10.363}, "sites": [["Ca", "4c", 0, 0.1121, 0.25], ["Sc", "8f", 0, 0.3663, 0.0724], ["O", "4a", 0, 0, 0], ["O", "4c", 0, 0.4505, 0.25], ["O", "8f", 0, 0.2657, 0.61]], "relaxed_in": "r²SCAN", "starting_structure": "a calculated one from the Alexandria database"}, "ground_state": {"method": "r²SCAN", "program": "dft", "energy_above_hull_meV_per_atom": 16, "magnetic_order": "none"}, "notes_on_the_results": {"notes": ["Where the asymmetry is near 1, Vzz's sign and axis say little.", "The remaining notes are on the crystal's structure and ground state.", "The crystal lies 16 meV per atom above another structure of this formula, a measured one (COD 1528585) in space group Pnma."]}, "run_times": {"this_property": ["r²SCAN single point with electric field gradients (14 atoms, 240 k-points): 13 s on 4 vCPUs (AMD EPYC)."]}}